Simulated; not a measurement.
{"formula": "Cd2SbCl", "space_group": "I-42d", "property": "relaxed structure and formation energy", "method": {"name": "r²SCAN+rVV10", "program": "dft"}, "notes": ["A learned potential took the relaxation's first steps, and DFT finished it. No distortion of lower symmetry was looked for, except any that an order of spins or orbitals brings, so the crystal may be unstable against one.", "The values with spin–orbit coupling rest on a further run, with no atom moved. All the others leave it out.", "The hull is built from a list of measured and predicted phases of these elements, in the same method. Most of those were relaxed by a learned potential and then loosely by DFT, which in a few left the potential's cell as it was.", "The formation energy is relative to hcp Cd, rhombohedral Sb and Cl₂ molecules.", "Our list of phases has no other structure of this formula, so none was compared.", "Without spin–orbit coupling, a narrow gap in r²SCAN+rVV10 of a compound of Sb, Te, Hg or Tl can be too wide as well as too narrow."], "caution": "Some of these results are doubtful; see the notes after them.", "values": {"formation_energy_eV_per_atom": -0.474, "energy_above_hull_meV_per_atom": 103, "cohesive_energy_eV_per_atom": 2.17, "band_gap_eV": 0.69, "gap_is_direct": false, "least_direct_gap_eV": 0.85, "density_g_per_cm3": 4.96, "volume_Å3_per_atom": 31.97, "magnetic_order": "none", "formation_energy_with_spin_orbit_eV_per_atom": -0.472, "band_gap_with_spin_orbit_eV": 0.65, "least_direct_gap_with_spin_orbit_eV": 0.79, "dimensions_of_bonding": 3, "is_polar": false, "nearest_neighbours_Å": {"Cd–Sb": 2.72, "Cd–Cl": 2.79}, "neighbours": {"Cd": "2 Sb at 2.72 Å and 2 Cl at 2.79 Å [CdSb₂Cl₂ tetrahedron, angles 104 to 115°]", "Sb": "4 Cd at 2.72 Å [tetrahedron, angles 102 to 113°]", "Cl": "4 Cd at 2.79 Å [ClCd₄ tetrahedron, angles 105 to 112°]"}, "lowest_mixture_of_other_formulas": [{"formula": "CdSb", "space_group": "Pbca", "share_of_atoms": 0.5, "formation_energy_eV_per_atom": -0.082, "structure_is_from": "the Materials Project"}, {"formula": "CdCl2", "space_group": "R-3m", "share_of_atoms": 0.375, "formation_energy_eV_per_atom": -1.429, "structure_is_from": "the Materials Project"}, {"formula": "Cd", "share_of_atoms": 0.125}], "energy_above_that_mixture_meV_per_atom": 103}, "structure": {"cell": {"a": 6.125, "c": 13.637}, "sites": [["Cd", "8d", 0.2402, 0.25, 0.125], ["Sb", "4a", 0, 0, 0], ["Cl", "4b", 0, 0, 0.5]], "relaxed_in": "r²SCAN+rVV10", "before_relaxation": {"source": "a guess, made by putting other elements into a known structure and scaling its cell", "space_group": "I-42d", "cell": {"a": 6.383, "c": 13.558}, "sites": [["Cd", "8d", 0.2193, 0.25, 0.125], ["Sb", "4a", 0, 0, 0], ["Cl", "4b", 0, 0, 0.5]]}}, "notes_on_the_results": {"notes": ["With a gap as narrow as this crystal's, r²SCAN+rVV10 can put the wrong valley lowest, as it does in Ge.", "No moments survive from a start with parallel spins.", "The band gap is indirect, from a point near k = (0.23, 0.23, 0) to Γ. The least direct gap lies at Γ. Here k is in the reciprocal axes of the conventional cell."], "on_the_method": {"known_error": "On compounds with a large volume per atom in our tests, it missed measured formation enthalpies by 0.06 eV per atom and volumes by 1.7% on average. Its competing phases and elements may have used any of our builds. Put on one zero, their energies agreed within 0.13 meV per atom in nine of ten, but about one magnetic run in fifty ended in another state."}}, "run_times": {"relaxation_and_ground_state": ["The learned potential PET-MAD, first guess at the structure, which DFT may not use (8 atoms): 12 s on 4 vCPUs (Intel Xeon).", "r²SCAN+rVV10 single point, 4 runs (8 atoms): from 7 s (75 k-points) to 29 s (6×6×6 k-mesh) on 4 vCPUs, summing to 82 s.", "r²SCAN+rVV10 relaxation (8 atoms, 75 k-points, 5 steps): 27 s on 4 vCPUs (Intel Xeon).", "r²SCAN+rVV10 single point with band energies (8 atoms, 5×5×5 k-mesh, bands at 61 k-points): 13 s on 16 vCPUs (Intel Xeon).", "r²SCAN+rVV10 single point with band energies (8 atoms, 5×5×5 k-mesh, bands at 12 k-points): 24 s on 4 vCPUs (Intel Xeon).", "r²SCAN+rVV10+SOC single point with band energies (8 atoms, 75 k-points, bands at 10 k-points): 14 s on 16 vCPUs (Intel Xeon).", "Together these used 17 vCPU-minutes."]}}